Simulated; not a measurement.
{"material": "amorphous B₇₄Si₂₆ at 2.229 g/cm³", "family": "covalent amorphous films", "design": {"base": "B", "second": "Si", "second_percent": 26, "third": null, "third_percent": 0, "fourth": null, "fourth_percent": 0, "packing": 93}, "nominal_atomic_percent": {"B": 74.0, "Si": 26.0}, "method": "One cell of this glass, which learned potentials quenched from the melt and DFT then relaxed. One cell's values scatter about the glass's. Springs hindered gas molecules from forming while it was hot, and where there is Si they also hinder any O from bonding to C or H. The density is an input. So fast a quench leaves far more dangling bonds than a real film has, and the composition may really crystallise or unmix. VASP then calculated the cells in r²SCAN+rVV10 at one k-point, without spin. A cell counts as relaxed if no force is over 0.15 eV/Å. A learned potential proposes how the ions follow a strain or a field, and directions in which it slides are pinned. That can leave one cell's modulus a fifth too high. The moduli are Voigt's averages, an upper bound. Neighbours are counted within 0.4 Å of the sum of their covalent radii but not across four-membered rings, and their means are over the atoms other than hydrogen. The mean bond length averages each kind of bond's median, and leaves out bonds to hydrogen. The formation energy is from the elements' crystals and molecules, whose runs had their own cutoff and k-meshes, with no correction. The electrons' responses are plain r²SCAN's. The spectrum is of independent electrons on a finer mesh, with the empty bands raised by HSE06's shift. The index is at 633 nm, from ε∞ in a finite field, with that spectrum's dispersion. A defect's absorption can pull a cell's index below √ε∞.", "check_against_measurements": {"summary": "Against measurements on deposited films, at their measured densities, this method's mean error, and its root-mean-square error in a change, were: Young's modulus 15% high and 31% (9 cases, and 4 with no value); index 31% high and 76% (10 cases, and 7 with no value); dielectric constant κ 4% low and 23% (13 cases, and 1 with no value). Over amorphous materials of all sorts, they were 1% high and 2% for 50 bond lengths, and 1% high and 13% for 53 coordination numbers. The index did no better than predicting no change. No formation energy or thermal conductivity was compared.", "properties": {"Young's modulus": {"bar": "missed, with an error in a change of 31%, against a bar of 22% and 143% for predicting no change", "least_change_taken_as_resolved": "37%"}, "dielectric constant κ": {"bar": "missed, with an error in a change of 23%, against a bar of 15% and 40% for predicting no change", "least_change_taken_as_resolved": "27%"}, "mean bond length": {"bar": "missed, with an error in a change of 2.7% among films, against a bar of 2% and 22% for predicting no change", "least_change_taken_as_resolved": "4%"}, "mean coordination number": {"bar": "missed, with an error in a change of 13% (15% among films), against a bar of 10% and 69% for predicting no change", "least_change_taken_as_resolved": "17%"}}, "failed": {"refractive index": "an error in a change of 76%, against a bar of 3.5% and 18% for predicting no change"}}, "atoms_in_the_cell": {"B": 74, "Si": 26}, "density_g_per_cm3": 2.229, "youngs_modulus_gpa": 192.052, "mean_coordination": 5.1, "mean_bond_length_angstrom": 1.914, "formation_energy_ev_per_atom": 0.321, "pressure_gpa": -5.388, "bulk_modulus_gpa": 106.027, "shear_modulus_gpa": 80.148, "hse06_gap_between_levels_at_gamma_ev": 0.523, "failures": ["It gave no response to a field. Its gap in r²SCAN is under 0.25 eV, which is too narrow for a finite field."], "structure_from_the_learned_potential": {"cubic_cell_side_angstrom": 10.446, "positions_angstrom": {"B": [[7.891, 7.138, 6.03], [5.986, 3.55, 1.012], [3.112, 4.591, 8.577], [0.98, 1.407, 1.861], [9.901, 0.894, 1.014], [5.292, 6.391, 3.401], [5.107, 8.181, 3.461], [9.208, 1.254, 3.832], [6.005, 2.58, 7.628], [4.565, 3.272, 10.278], [6.388, 5.23, 4.229], [5.786, 1.949, 0.158], [7.445, 8.847, 5.253], [3.405, 3.263, 4.209], [1.944, 9.1, 7.959], [2.766, 10.407, 10.387], [3.197, 2.695, 0.835], [5.683, 8.833, 5.016], [6.589, 5.898, 6.014], [1.798, 4.607, 7.34], [4.099, 1.472, 1.839], [4.374, 2.474, 3.112], [0.669, 3.086, 2.483], [4.987, 1.893, 9.041], [4.663, 7.39, 4.953], [4.906, 3.249, 6.477], [3.439, 8.924, 2.676], [0.845, 7.649, 1.724], [6.936, 7.348, 9.546], [5.42, 0.431, 1.067], [3.506, 9.856, 7.67], [3.307, 8.338, 8.569], [8.616, 0.836, 2.195], [9.97, 6.82, 0.988], [3.788, 8.791, 4.395], [2.643, 7.453, 1.76], [0.793, 3.003, 9.735], [9.772, 3.012, 3.751], [2.538, 1.083, 1.238], [7.665, 3.193, 8.176], [4.667, 4.971, 9.172], [6.774, 1.746, 8.946], [0.523, 9.188, 2.621], [4.441, 3.394, 8.337], [4.515, 9.802, 10.438], [2.34, 0.249, 8.647], [4.109, 4.283, 5.433], [0.05, 2.6, 0.825], [0.497, 1.658, 3.591], [4.941, 5.745, 5.123], [7.952, 5.76, 4.851], [8.305, 2.481, 2.853], [9.178, 3.528, 7.352], [2.457, 3.427, 9.961], [6.166, 5.839, 9.653], [5.046, 2.96, 4.636], [1.67, 2.929, 6.77], [0.392, 3.578, 7.984], [3.241, 3.628, 7.027], [4.693, 9.219, 8.807], [6.27, 7.79, 6.24], [1.823, 8.251, 3.054], [10.246, 0.261, 2.667], [3.712, 10.225, 1.529], [1.381, 4.54, 9.112], [6.965, 4.881, 0.423], [6.37, 7.69, 2.443], [6.742, 8.966, 3.632], [1.389, 9.609, 9.569], [9.48, 3.624, 2.07], [8.829, 2.25, 1.16], [7.313, 6.245, 3.074], [5.15, 4.993, 0.408], [4.062, 0.419, 9.044]], "Si": [[1.011, 1.656, 8.186], [0.558, 5.762, 6.174], [4.233, 10.164, 5.813], [5.973, 8.346, 0.523], [0.644, 7.731, 4.689], [0.41, 8.903, 6.725], [9.491, 7.141, 7.472], [7.667, 3.031, 10.289], [9.662, 0.44, 7.257], [6.948, 10.259, 2.19], [1.794, 2.341, 4.909], [3.94, 5.86, 1.917], [6.476, 3.419, 3.071], [7.754, 0.011, 8.597], [2.585, 3.95, 2.428], [8.587, 5.446, 1.612], [8.112, 0.381, 5.421], [8.871, 7.738, 9.927], [9.825, 9.985, 9.9], [6.389, 8.565, 8.1], [9.348, 4.296, 5.346], [5.881, 1.438, 5.788], [0.539, 6.255, 9.781], [8.66, 7.603, 4.104], [2.178, 7.828, 10.148], [6.424, 4.798, 7.789]]}}, "structure_relaxed_by_dft": {"cubic_cell_side_angstrom": 10.446, "positions_angstrom": {"B": [[7.815, 7.064, 6.123], [5.915, 3.512, 1.008], [3.176, 4.649, 8.5], [1.016, 1.464, 1.925], [9.95, 0.928, 1.081], [5.306, 6.43, 3.393], [5.057, 8.242, 3.397], [9.225, 1.314, 3.886], [6.026, 2.52, 7.616], [4.521, 3.319, 10.133], [6.406, 5.242, 4.172], [5.746, 1.934, 0.134], [7.341, 8.952, 5.216], [3.416, 3.194, 4.224], [1.88, 9.107, 7.98], [2.774, 10.428, 10.391], [2.989, 2.657, 0.791], [5.568, 8.896, 5.016], [6.547, 5.86, 5.992], [1.859, 4.575, 7.254], [4.114, 1.359, 1.934], [4.41, 2.47, 3.109], [0.717, 3.131, 2.569], [4.969, 1.871, 8.989], [4.559, 7.372, 4.908], [4.914, 3.179, 6.4], [3.526, 8.901, 2.597], [1.0, 7.31, 1.57], [6.952, 7.363, 9.537], [5.398, 0.446, 1.044], [3.422, 9.836, 7.617], [3.317, 8.298, 8.426], [8.648, 0.858, 2.251], [9.998, 6.757, 0.933], [3.755, 8.736, 4.429], [2.69, 7.348, 1.581], [0.95, 3.02, 9.881], [9.795, 3.048, 3.817], [2.573, 1.052, 1.27], [7.681, 3.209, 8.2], [4.757, 4.995, 9.088], [6.761, 1.715, 8.994], [0.607, 9.225, 3.055], [4.581, 3.434, 8.283], [4.511, 9.791, 10.401], [2.31, 0.243, 8.672], [4.138, 4.262, 5.357], [0.087, 2.66, 0.916], [0.562, 1.696, 3.688], [4.968, 5.748, 5.089], [7.948, 5.742, 4.896], [8.328, 2.532, 2.891], [9.23, 3.509, 7.397], [2.611, 3.576, 9.955], [6.138, 5.922, 9.757], [5.064, 2.874, 4.635], [1.774, 2.833, 6.787], [0.49, 3.544, 7.889], [3.297, 3.58, 7.023], [4.65, 9.231, 8.737], [6.212, 7.824, 6.219], [1.905, 8.435, 2.554], [10.305, 0.305, 2.773], [3.728, 10.2, 1.477], [1.441, 4.546, 9.05], [6.956, 4.846, 0.518], [6.39, 7.787, 2.451], [6.608, 9.098, 3.643], [1.379, 9.588, 9.616], [9.522, 3.657, 2.114], [8.857, 2.277, 1.196], [7.381, 6.346, 3.091], [5.18, 5.003, 0.405], [4.031, 0.417, 8.987]], "Si": [[0.99, 1.642, 8.294], [0.66, 5.829, 6.059], [3.776, 10.362, 5.696], [5.965, 8.398, 0.532], [0.408, 7.967, 4.71], [0.26, 8.928, 6.847], [9.486, 7.033, 7.481], [7.605, 2.973, 10.338], [9.598, 0.472, 7.375], [6.969, 10.27, 2.138], [2.067, 1.883, 5.05], [3.98, 5.823, 1.924], [6.48, 3.416, 3.129], [7.71, 10.4, 8.648], [2.646, 3.943, 2.446], [8.572, 5.454, 1.673], [8.101, 0.44, 5.466], [8.836, 7.771, 10.048], [9.873, 10.015, 10.003], [6.348, 8.537, 8.081], [9.404, 4.331, 5.376], [5.794, 1.335, 5.807], [0.445, 6.257, 9.577], [8.554, 7.612, 4.248], [2.12, 7.779, 9.899], [6.382, 4.753, 7.746]]}}, "run_times": ["melt and quenches on learned NEPs in LAMMPS, and an anneal on PET-MAD-S 1.6, 6 runs (100 atoms): 4,993 to 5,432 s each on 4 vCPUs (AMD EPYC).", "r²SCAN+rVV10 relaxation in VASP, 6 runs (100 atoms): 321 to 542 s each on 16 vCPUs (AMD EPYC, Intel Xeon).", "r²SCAN response to a field in VASP, 2 runs (100 atoms): 502 to 982 s each on 16 vCPUs (AMD EPYC, Intel Xeon).", "r²SCAN+rVV10 force constants in VASP, 2 runs (100 atoms): 337 to 496 s each on 16 vCPUs (AMD EPYC, Intel Xeon).", "r²SCAN+rVV10 elastic constants in VASP, 6 runs (100 atoms): 443 to 787 s each on 16 vCPUs (AMD EPYC, Intel Xeon).", "HSE06 levels in VASP, 4 runs (100 atoms): 36 to 48 s each on 16 vCPUs (AMD EPYC, Intel Xeon).", "r²SCAN optical spectrum in VASP, 4 runs (100 atoms): 153 to 241 s each on 16 vCPUs (AMD EPYC, Intel Xeon).", "r²SCAN response to a field in VASP, with no result, 2 runs: 20 to 44 s each on 16 vCPUs (AMD EPYC, Intel Xeon)."]}